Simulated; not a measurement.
{"formula": "CdZnTe2", "space_group": "R3m", "property": "phonon spectrum", "method": {"name": "harmonic phonons by finite displacements in r²SCAN+rVV10", "program": "The DFT code for the forces and phonopy 4.13 for the dynamical matrices, with our own scripts for the force constants, their interpolation and the sums", "known_error": "In our tests of r²SCAN on insulators without moments, the highest optical frequency at Γ, without any longitudinal shift, was typically 1.3% from the measured one (91 crystals) and the entropy at 298 K 1.2% (62), with nine in ten within about 6 and 4%, but one soft polar mode was 30% too low. Those tests had phonopy's usual interpolation, and not this one, which hasn't been tested against measurement. It's least sure for the softest sound waves, which it can make too stiff or too soft, and so for the displacements, above all in layers, chains or molecules."}, "notes": ["The force constants are from frozen waves at 4 distinct wavevectors, on a superlattice that is at least 8 Å across.", "The LO–TO splitting is from Born charges and ε∞ found by perturbation theory with r²SCAN.", "The optical frequencies at Γ are without the shift of the longitudinal modes.", "On a superlattice under 10 Å across the displacements may be off by 5% or more, since it has few of the long waves on which they rest.", "The sums over the modes are given whether or not the crystal survives to each temperature, and leave out anharmonicity and thermal expansion.", "An instability between the calculated wavevectors could be missed, as could a weak one to a uniform strain.", "The Debye temperature is that of a Debye spectrum with the same mean frequency, and can lie far from the usual one, which rests on the sound waves.", "Wavevectors q are in the reciprocal axes of the conventional cell.", "The values leave out spin–orbit coupling.", "The remaining notes are on the crystal's structure and ground state.", "The gap in r²SCAN+rVV10 is typically 20 to 30% too narrow, by our tests.", "With spin–orbit coupling a gap in r²SCAN+rVV10 is usually too narrow, so it needn't be nearer the real one than the gap without."], "structure": {"cell": {"a": 4.446, "c": 21.933}, "sites": [["Cd", "3a", 0, 0, 0], ["Zn", "3a", 0, 0, 0.4977], ["Te", "3a", 0, 0, 0.128], ["Te", "3a", 0, 0, 0.6176]], "relaxed_in": "r²SCAN+rVV10", "starting_structure": "a calculated one from the Alexandria database"}, "values": {"has_imaginary_modes": false, "highest_frequency_cm-1": 195, "optical_frequencies_at_gamma_cm-1": [33, 33, 125, 151, 152, 152, 160, 160, 176], "highest_longitudinal_frequency_at_gamma_cm-1": 195, "frequencies_at_zone_boundary_cm-1": {"q = (0, 0, 3/2)": [25, 25, 32, 32, 78, 85, 152, 152, 159, 159, 167, 193], "q = (0, 1/2, 1)": [26, 32, 43, 49, 122, 135, 148, 154, 159, 161, 161, 173], "q = (1/2, 0, 1/2)": [32, 52, 53, 61, 112, 119, 147, 153, 157, 158, 167, 177]}, "dispersion_cm-1": {"(ζ, 0, 0)": {"ζ = 0": [0, 0, 0, 33, 33, 125, 151, 152, 155, 160, 176, 184], "ζ = 3/8*": [29, 43, 50, 61, 101, 127, 142, 154, 157, 163, 168, 175], "ζ = 3/4*": [30, 32, 44, 63, 84, 104, 153, 155, 157, 161, 167, 183], "ζ = 9/8*": [21, 33, 37, 44, 62, 102, 153, 154, 158, 158, 168, 189], "ζ = 3/2": [26, 32, 43, 49, 122, 135, 148, 154, 159, 161, 161, 173]}, "(ζ, ζ, 0)": {"ζ = 0": [0, 0, 0, 33, 33, 125, 151, 152, 155, 160, 176, 184], "ζ = 1/6*": [27, 43, 53, 60, 79, 123, 141, 157, 158, 162, 172, 175], "ζ = 1/4*": [34, 52, 58, 74, 101, 127, 137, 155, 160, 161, 166, 174], "ζ = 1/3*": [36, 45, 60, 85, 115, 121, 139, 147, 160, 162, 166, 173], "ζ = 1/2": [26, 32, 43, 49, 122, 135, 148, 154, 159, 161, 161, 173]}, "(0, 0, ζ)": {"ζ = 0": [0, 0, 0, 33, 33, 125, 152, 152, 157, 160, 160, 195], "ζ = 3/8*": [9, 9, 22, 33, 33, 121, 152, 152, 159, 160, 160, 195], "ζ = 3/4*": [16, 16, 33, 33, 43, 111, 152, 152, 159, 159, 163, 194], "ζ = 9/8*": [22, 22, 32, 32, 63, 98, 152, 152, 159, 159, 166, 193], "ζ = 3/2": [25, 25, 32, 32, 78, 85, 152, 152, 159, 159, 167, 193]}}, "density_of_states": {"bin_width_cm-1": 10, "percent_of_modes": [0, 1, 4, 9, 8, 7, 3, 2, 1, 2, 3, 5, 4, 1, 6, 20, 14, 7, 2, 0]}, "mean_frequency_cm-1": 113, "mean_frequency_by_element_cm-1": {"Cd": 101, "Zn": 130, "Te": 110}, "debye_temperature_of_the_mean_frequency_K": 217, "widest_gap_cm-1": 0, "zero_point_energy_meV_per_atom": 21.0, "vibrational_free_energy_meV_per_atom": {"50 K": 19, "100 K": 12, "200 K": -17, "298 K": -58, "600 K": -228, "1000 K": -512}, "vibrational_entropy_J_per_K_mol_atoms": {"50 K": 8.9, "100 K": 19.9, "200 K": 35.0, "298 K": 44.6, "600 K": 61.7, "1000 K": 74.4}, "isochoric_heat_capacity_J_per_K_mol_atoms": {"50 K": 11.9, "100 K": 19.6, "200 K": 23.4, "298 K": 24.2, "600 K": 24.8, "1000 K": 24.9}, "isochoric_specific_heat_at_298_K_J_per_g_K": 0.224, "mean_on_site_force_constant_N_per_m": {"Cd": 88, "Zn": 75, "Te": 112}, "rms_displacement_along_one_axis_at_298_K_Å": {"Cd": 0.155, "Zn": 0.138, "Te": 0.128}, "rms_displacement_along_one_axis_at_0_K_Å": {"Cd": 0.048, "Zn": 0.052, "Te": 0.042}, "rms_displacement_by_axis_at_298_K_Å": {"Cd": {"c": 0.15, "perpendicular to c": 0.157}, "Zn": {"c": 0.141, "perpendicular to c": 0.136}, "Te": {"c": 0.126, "perpendicular to c": 0.128}}}, "ground_state": {"method": "r²SCAN+rVV10", "program": "dft", "energy_above_hull_meV_per_atom": 21, "magnetic_order": "none"}, "notes_on_the_results": {"notes": ["For the interpolation, each force constant, apart from the dipoles' part, which is summed by Ewald's method, is shared among its pair's periodic images, with weights that fall as the seventh power of their distance, and the shares are then adjusted to meet Born and Huang's conditions of rotational invariance and zero stress. That leaves the modes at the superlattice's own wavevectors as they were calculated.", "The zone's boundary is listed only where a wave doubles the cell. The softest mode there has 53% of its kinetic energy on Te and 39% on Cd, and moves the atoms mostly perpendicular to c.", "The spectrum has no gap wider than 6 cm⁻¹.", "The dispersion's lines are in the reciprocal axes of the conventional cell, and run from Γ up to the wave that doubles the primitive cell. A point with * is interpolated, which is least sure for the lowest branches, and can make a real mode imaginary, or an imaginary one real. At ζ = 0 the longitudinal modes have their shift for that direction. On a superlattice under 10 Å across, a low mode with * can be off by half or more, as one was in our test of HfVGe.", "The remaining notes are on the crystal's structure and ground state.", "Another structure of this formula, one from the Materials Project in space group I-42d, lies 18 meV per atom below the crystal."]}, "run_times": {"this_property": ["r²SCAN+rVV10 single point, 9 runs (4 atoms, 256 k-points): 11 to 21 s each on 4 vCPUs (AMD EPYC), summing to 2.7 min.", "r²SCAN+rVV10 single point, 20 runs (8 atoms, 128 k-points): 9 to 17 s each on 16 vCPUs (AMD EPYC), summing to 4.4 min.", "r²SCAN DFPT permittivity and Born charges with their ground state (4 atoms, 196 k-points, 784-point k-mesh for the density and further k-points of its own for the field's response): 57 s on 4 vCPUs (AMD EPYC).", "phonopy, phonon spectrum and thermal properties from given force constants (4 atoms): 2 s on 4 vCPUs (AMD EPYC).", "phonopy, phonon spectrum and thermal properties from given force constants (4 atoms): 3 s on 1 vCPU (Intel Xeon).", "phonopy, phonon density of states from given force constants (4 atoms): 1 s on 1 vCPU (Intel Xeon).", "phonopy, phonon dispersion from given force constants (4 atoms): 1 s on 1 vCPU (Intel Xeon).", "Together these used 85 vCPU-minutes."]}}